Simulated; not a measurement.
{"formula": "KNa2Sn2I7", "space_group": "Imm2", "property": "Mössbauer parameters", "of": {"nucleus": "119Sn"}, "method": {"name": "r²SCAN+rVV10", "program": "dft", "known_error": "In our tests its isomer shifts missed 27 measured ones by 0.12 mm/s on average, and its splittings were typically a quarter off, and too large for tin(II)."}, "notes": ["The parameters are for atoms at rest. Velocities are for the γ ray of 23.87 keV. The splitting has the sign of eQVzz, for the excited level's tabulated quadrupole moment Q of −132 mb (Stone, IAEA, INDC(NDS)-0833, 2021).", "The isomer shift is against CaSnO₃ or SnO₂, from the density at the nucleus by a straight line that is fitted to the measured shifts of 27 sites. How well it ranks similar crystals hasn't been tested.", "Spin–orbit coupling is left out, which can move the gradients at and beside Sn and I. In our tests it moved some heavy elements' by next to nothing, and Bi's in Bi₂Se₃ by over half.", "Where the asymmetry is near 1, the signs and Vzz's axis say little.", "The remaining notes are on the crystal's structure and ground state.", "With spin–orbit coupling a gap in r²SCAN+rVV10 is usually too narrow, so it needn't be nearer the real one than the gap without."], "caution": "The crystal's structure or ground state is in some doubt; see the notes after the results.", "values": {"sites": {"Sn": {"isomer_shift_mm_per_s": 3.85, "quadrupole_splitting_mm_per_s": 0.17, "Vzz_1e21_V_per_m2": 1.78, "asymmetry": 0.99}}}, "structure": {"cell": {"a": 6.275, "b": 24.653, "c": 6.331}, "sites": [["K", "2a", 0, 0, 0], ["Na", "4d", 0, 0.2515, 0.3567], ["Sn", "4d", 0, 0.3753, 0.8685], ["I", "2b", 0, 0.5, 0.8173], ["I", "4d", 0, 0.1202, 0.3498], ["I", "4d", 0, 0.2469, 0.857], ["I", "4d", 0, 0.3821, 0.3401]], "relaxed_in": "r²SCAN+rVV10", "starting_structure": "a calculated one from the Alexandria database"}, "ground_state": {"method": "r²SCAN+rVV10", "program": "dft", "energy_above_hull_meV_per_atom": 45, "magnetic_order": "none"}, "notes_on_the_results": {"notes": ["At Sn the asymmetry is so near 1 that the quadrupole splitting and Vzz have no sign.", "By Löwdin's projections, Sn's valence shell holds 1.92 s and 1.75 p electrons, of which the p orbital along the axis of Vzz holds 0.57 electrons, and the two across it 0.59 each on average. These counts move charge from anions to cations, so they compare only between sites with like neighbours, and to about 0.03 electron. In our tests an imbalance of under 0.2 electron followed the gradient poorly. In a few test crystals an s electron was worth about +3.6 mm/s of shift, and a p electron −0.4.", "The remaining notes are on the crystal's structure and ground state.", "At its size, the gap in r²SCAN+rVV10 is typically 20 to 40% too narrow, by our tests, and can be under half the real one."]}, "run_times": {"this_property": ["r²SCAN+rVV10 single point with electric field gradients (12 atoms, 72 k-points): 94 s on 4 vCPUs (Intel Xeon).", "r²SCAN+rVV10 single point (12 atoms, 72 k-points): 99 s on 4 vCPUs (Intel Xeon).", "Together these used 13 vCPU-minutes."]}}